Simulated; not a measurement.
{"formula": "Ca2Rh5ZnB2", "space_group": "P4/mbm", "property": "optical response and colour of a metal", "method": {"name": "r²SCAN", "program": "dft", "known_error": "In our tests on 21 metals, its reflectance near 633 nm missed the measured one by 4 percentage points in the median, but by 19 to 28 in copper, TiN and AuAl₂, and in an earlier test by 38 in VN."}, "notes": ["The spectrum is that of independent particles, without local fields or spin–orbit coupling. The free electrons' damping isn't calculated, but taken as 0.1 eV. The transitions between bands are smeared by 0.1 eV, and their lifetimes, which would smooth peaks and dips, are left out.", "A reflectance is a flat surface's at normal incidence, and the colour is that of its mirror reflection in daylight. They and ε are means over polarisations. The film is free-standing and has that mean ε, and the sunlight is AM1.5G. The sphere is far smaller than the wavelength, and a value for a range is a mean over photon energy.", "The lowest plasmon is taken as the first energy at which ε₁ rises through zero with an ε₂ under 2, or under 5 if that zero is sharp. The strongest peak of energy loss can lie far higher. Over 8 eV ε₁ often grazes zero, so the plasmon can be many eV wide, and another zero could have counted. Its energy hasn't been tested against measurement."], "values": {"unscreened_plasma_energy_of_free_electrons_eV": 4.17, "least_unscreened_plasma_energy_over_polarisations_eV": 3.05, "polarisation_of_plasmon_and_onset": "along c", "lowest_plasmon_eV": 13.1, "interband_onset_eV": null, "reflectance_percent": {"450 nm": 42, "550 nm": 48, "633 nm": 53, "650 nm": 53}, "permittivity_at_633_nm": {"ε1": -1.7, "ε2": 15}, "interband_ε2": {"0.5 eV": 58, "0.75 eV": 41, "1 eV": 23, "1.25 eV": 22, "1.5 eV": 19, "2 eV": 15, "3 eV": 10, "5 eV": 6.7}, "plasmonic_quality_−ε1/ε2_at_633_nm": 0.11, "colour_CIELAB": {"L*": 75, "a*": 1, "b*": 6, "C*": 6}, "sunlight_absorbed_by_an_opaque_piece_percent": 43, "daylight_through_a_10_nm_film_percent": 32, "width_of_hyperbolic_range_eV": 0.0, "absorption_of_a_small_sphere_in_water_um2_per_um3": {"400 to 700 nm": 20, "700 to 1350 nm": 6.6}, "mean_interband_ε2_from_800_to_2500_nm": 30}, "structure": {"cell": {"a": 9.634, "c": 2.981}, "sites": [["Ca", "4g", 0.1765, 0.6765, 0], ["Rh", "2c", 0, 0.5, 0.5], ["Rh", "8j", 0.0692, 0.2207, 0.5], ["Zn", "2a", 0, 0, 0], ["B", "4g", 0.3755, 0.8755, 0]], "relaxed_in": "r²SCAN", "starting_structure": "a calculated one from the Alexandria database"}, "ground_state": {"method": "r²SCAN", "program": "dft", "energy_above_hull_meV_per_atom": 13, "magnetic_order": "none"}, "notes_on_the_results": {"notes": ["The free electrons' plasma energy is 4.17 eV (3.1 across c and 5.8 along c). The plasmon is given for light polarised along c, where the crystal conducts best. That polarisation's ε₁ first rises through zero at 2.23 eV, but with an ε₂ of 9.1 that is too damped to count as a plasmon. The lowest zero that is sharp, or has little loss, is the plasmon at 13.10 eV.", "Up to 8 eV, the mean ε₂ of the transitions between bands has a local peak of 8.3 at 6.0 eV. For light polarised along c, the ε₂ of the transitions between bands is already over 1 at 0.3 eV, the lowest energy that is looked at, so no onset is given. A clear window, in which it stays under 1 just above the plasmon, is looked for only where the plasmon lies under 5 eV.", "At 633 nm, depending on the polarisation, it reflects 51% across c and 55% along c, a contrast of 4 points.", "The absorption of a small sphere of it in water has no strong, clear peak between 0.5 and 5 eV, but rises to 55 μm² per μm³ by 5 eV. The sphere's plasmon needs ε₁ near −3.5 and a small ε₂.", "From 6.19 eV to 7.19 eV, ε₁ is negative for one polarisation and positive for another, and that is the widest of several such stretches. But to count as hyperbolic it has to be larger in size than ε₂ in both, and no such range is 0.05 eV wide. Within that stretch it comes nearest at 6.71 eV, where ε is −0.87 + 5.9i across c and 0.81 + 5.7i along c."]}, "run_times": {"this_property": ["r²SCAN single point with independent-particle optics (20 atoms, 256 k-points, 282 bands, k·p interpolation between the k-points): 7.3 min on 4 vCPUs (Intel Xeon)."]}}